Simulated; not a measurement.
{"formula": "Ti4C2Se", "space_group": "Cmcm", "property": "Bader charges", "method": {"name": "r²SCAN, with Bader's analysis of the density", "program": "our DFT code", "known_error": "In our tests on over 100 crystals, our DFT code's and VASP's mean charges of an element differed by 0.01 e in the median, and by about 0.3 e at most, in perchlorates, where our DFT code's match a calculation with all the electrons."}, "notes": ["Sites are numbered by element in the order of the structure's list, and are given only where an element's atoms differ by 0.05 e or more.", "A Bader charge is not an oxidation state: in a salt it's usually smaller, and in an alloy it also counts how the atoms share the space.", "Our own script averages the atoms' charges, and gives any maximum of the density on a bond between two like atoms of a non-metal or metalloid to those atoms.", "Electrons between the atoms, as in an electride, count as an atom's unless the density has a maximum there."], "structure": {"cell": {"a": 3.226, "b": 10.416, "c": 10.768}, "sites": [["Ti", "4a", 0, 0, 0], ["Ti", "4c", 0, 0.4226, 0.25], ["Ti", "8f", 0, 0.2582, 0.6051], ["C", "8f", 0, 0.3656, 0.0618], ["Se", "4c", 0, 0.1095, 0.25]], "relaxed_in": "r²SCAN", "starting_structure": "a calculated one from the Alexandria database"}, "values": {"mean_charges_e": {"Ti": 1.42, "C": -2.1, "Se": -1.47}, "charges_of_unlike_sites_e": {"Ti1": 1.61, "Ti2": 1.27, "Ti3": 1.39}, "mean_basin_volumes_Å3": {"Ti": 10.0, "C": 14.0, "Se": 22.5}}, "ground_state": {"method": "r²SCAN", "program": "our DFT code", "energy_above_hull_meV_per_atom": 50, "magnetic_order": "none"}, "run_times": {"this_property": ["Our DFT code, r²SCAN single point with Bader charges (14 atoms, 450 k-points): 12 s on 16 vCPUs (AMD EPYC)."]}}